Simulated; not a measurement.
{"material": "amorphous Hf₅₇Ta₂₂Al₂₁ oxide", "family": "amorphous high-κ oxides", "design": {"base": "Hf", "second": "Al", "second_percent": 21, "third": "Ta", "third_percent": 22, "fourth": null, "fourth_percent": 0, "nitrogen": 0}, "nominal_atomic_percent": {"Al": 6.99, "Hf": 18.97, "O": 66.72, "Ta": 7.32}, "method": "One cell of this glass, which learned potentials quenched from the melt and DFT then relaxed. One cell's values scatter about the glass's. Springs kept the hot anions from pairing. So fast a quench leaves more disorder than a real glass has, and the composition may really crystallise or unmix. VASP then calculated the cells in r²SCAN+rVV10 at one k-point, without spin. A cell counts as relaxed if no force is over 0.15 eV/Å. A learned potential proposes how the ions follow a strain or a field, and directions in which it slides are pinned. That can leave one cell's modulus a fifth too high. The moduli are Voigt's averages, an upper bound. Neighbours are counted within 1.32 times the cation's usual distance to its three nearest anions, and their means are over the cations. The mean bond length averages each kind of bond's median. The formation energy is from the elements' crystals and molecules, whose runs had their own cutoff and k-meshes, with no correction. The electrons' responses are plain r²SCAN's. The spectrum is of independent electrons on a finer mesh, with the empty bands raised by HSE06's shift. Tauc's line is fitted where α is 30,000 to 200,000 per cm, and no gap is given where it ends well below the cells' lowest transitions. The index is at 633 nm, from ε∞ in a finite field, with that spectrum's dispersion.", "check_against_measurements": {"summary": "Against measurements on dense films and bulk glasses of oxides and oxynitrides, this method's mean error, and its root-mean-square error in a change, were: density 1% low and 5% (45 cases); Young's modulus 18% low and 21% (29 cases); index 1% high and 3% (34 cases); dielectric constant κ 3% low and 37% (76 cases); Tauc gap 13% low and 23% (31 cases, and 1 with no value). Over amorphous materials of all sorts, they were 1% high and 2% for 50 bond lengths, and 1% high and 13% for 53 coordination numbers. No formation energy or thermal conductivity was compared.", "properties": {"density": {"bar": "met", "least_change_taken_as_resolved": "12%"}, "Young's modulus": {"bar": "missed, with an error in a change of 21% (23% among films), against a bar of 11% and 64% for predicting no change", "least_change_taken_as_resolved": "26%"}, "refractive index": {"bar": "missed, with an error in a change of 4.1% among films, against a bar of 3.5% and 19% for predicting no change", "least_change_taken_as_resolved": "7%"}, "dielectric constant κ": {"bar": "missed, with an error in a change of 37% (45% among films), against a bar of 15% and 90% for predicting no change", "least_change_taken_as_resolved": "57%"}, "Tauc gap": {"bar": "missed, with an error in a change of 23%, against a bar of 9% and 39% for predicting no change", "least_change_taken_as_resolved": "26%"}, "mean bond length": {"bar": "missed, with an error in a change of 2.7% among films, against a bar of 2% and 22% for predicting no change", "least_change_taken_as_resolved": "4%"}, "mean coordination number": {"bar": "missed, with an error in a change of 13% (15% among films), against a bar of 10% and 69% for predicting no change", "least_change_taken_as_resolved": "17%"}}}, "atoms_in_the_cell": {"Al": 7, "Hf": 19, "O": 66, "Ta": 7}, "density_g_per_cm3": 8.009, "youngs_modulus_gpa": 119.126, "mean_coordination": 5.848, "mean_bond_length_angstrom": 2.024, "formation_energy_ev_per_atom": -3.458, "bulk_modulus_gpa": 113.226, "shear_modulus_gpa": 44.965, "failures": [], "structure_from_the_learned_potential": {"cubic_cell_side_angstrom": 10.724, "positions_angstrom": {"Al": [[6.349, 4.562, 9.181], [1.324, 5.623, 8.36], [10.52, 0.301, 1.068], [0.953, 10.634, 7.628], [2.338, 8.801, 1.185], [4.06, 7.942, 3.849], [8.859, 2.847, 4.735]], "Hf": [[8.284, 4.162, 1.618], [3.13, 1.74, 8.655], [1.906, 5.855, 2.177], [10.712, 8.277, 10.433], [3.256, 5.582, 5.993], [0.615, 2.271, 3.218], [4.832, 4.788, 3.083], [9.344, 5.516, 9.429], [3.762, 4.791, 10.089], [9.701, 5.622, 4.435], [6.462, 1.968, 7.05], [9.128, 8.325, 7.333], [3.449, 2.339, 5.38], [6.186, 1.615, 10.581], [0.869, 3.178, 0.016], [0.378, 2.867, 6.86], [9.039, 0.412, 9.192], [3.35, 1.434, 1.659], [6.815, 5.966, 6.531]], "O": [[6.903, 8.141, 1.514], [4.401, 2.25, 7.187], [5.251, 3.287, 9.747], [2.624, 8.213, 10.202], [10.425, 9.553, 8.634], [7.266, 10.705, 10.676], [9.958, 4.355, 0.378], [9.112, 9.877, 5.97], [4.574, 4.097, 5.143], [2.016, 1.306, 6.736], [3.118, 5.526, 3.815], [7.328, 2.432, 1.309], [7.932, 9.303, 8.675], [9.323, 9.752, 0.271], [4.976, 6.666, 6.428], [3.037, 5.016, 8.063], [10.288, 1.149, 7.728], [3.048, 2.654, 10.719], [1.968, 3.728, 5.773], [6.096, 10.678, 6.87], [10.044, 1.521, 10.529], [7.148, 8.082, 6.461], [2.922, 7.615, 5.159], [0.132, 6.917, 8.887], [1.448, 6.336, 6.661], [0.89, 9.697, 0.898], [8.83, 7.344, 10.434], [3.765, 5.333, 1.342], [2.533, 1.613, 3.619], [1.081, 9.235, 6.566], [0.233, 9.103, 4.048], [8.917, 6.022, 2.536], [5.264, 5.87, 9.458], [5.253, 1.495, 4.698], [6.642, 4.159, 7.472], [9.691, 3.614, 3.215], [2.278, 10.651, 8.885], [9.625, 4.144, 5.764], [8.247, 6.403, 7.927], [1.386, 2.685, 8.815], [7.633, 5.919, 4.734], [4.113, 8.992, 7.768], [7.65, 0.38, 3.584], [10.478, 1.906, 5.023], [9.898, 7.18, 5.792], [1.707, 5.056, 10.199], [4.654, 0.631, 9.571], [3.023, 7.914, 2.479], [0.88, 7.2, 1.124], [5.566, 8.724, 10.048], [6.599, 5.291, 2.019], [5.437, 6.858, 3.591], [7.306, 3.252, 3.676], [1.346, 3.9, 2.074], [10.094, 0.614, 2.771], [10.588, 4.475, 8.194], [7.42, 1.695, 8.815], [3.378, 10.252, 0.867], [0.728, 6.362, 3.864], [4.622, 2.92, 2.499], [7.927, 1.976, 5.894], [5.377, 0.819, 1.654], [4.907, 9.242, 4.699], [7.713, 4.594, 10.235], [8.314, 8.452, 3.671], [1.215, 1.514, 1.351]], "Ta": [[7.411, 8.837, 10.528], [6.347, 1.652, 3.178], [7.257, 6.978, 2.922], [3.875, 9.487, 9.604], [1.035, 7.86, 5.342], [5.483, 9.025, 6.447], [9.248, 9.994, 4.132]]}}, "structure_relaxed_by_dft": {"cubic_cell_side_angstrom": 10.696, "positions_angstrom": {"Al": [[6.337, 4.538, 9.137], [1.326, 5.614, 8.343], [10.474, 0.307, 1.062], [0.947, 10.615, 7.608], [2.308, 8.755, 1.181], [4.062, 7.939, 3.841], [8.838, 2.829, 4.716]], "Hf": [[8.262, 4.153, 1.609], [3.125, 1.752, 8.643], [1.912, 5.842, 2.171], [10.677, 8.272, 10.405], [3.254, 5.578, 5.974], [0.626, 2.26, 3.216], [4.829, 4.776, 3.077], [9.317, 5.505, 9.409], [3.758, 4.798, 10.058], [9.675, 5.593, 4.411], [6.429, 1.944, 6.986], [9.136, 8.293, 7.316], [3.443, 2.328, 5.365], [6.175, 1.626, 10.541], [0.859, 3.169, 0.016], [0.371, 2.864, 6.839], [8.997, 0.419, 9.158], [3.333, 1.419, 1.653], [6.799, 5.946, 6.51]], "O": [[6.861, 8.153, 1.52], [4.377, 2.263, 7.174], [5.224, 3.288, 9.72], [2.605, 8.177, 10.167], [10.415, 9.543, 8.634], [7.245, 10.69, 10.621], [9.938, 4.349, 0.388], [9.094, 9.851, 5.972], [4.581, 4.101, 5.14], [2.013, 1.294, 6.711], [3.111, 5.505, 3.808], [7.304, 2.414, 1.326], [7.935, 9.27, 8.647], [9.283, 9.729, 0.288], [4.967, 6.683, 6.423], [3.033, 4.988, 8.04], [10.257, 1.153, 7.707], [3.035, 2.656, 10.695], [1.96, 3.715, 5.737], [6.077, 10.626, 6.892], [9.998, 1.532, 10.506], [7.147, 8.047, 6.458], [2.924, 7.593, 5.144], [0.122, 6.911, 8.855], [1.446, 6.321, 6.646], [0.887, 9.695, 0.877], [8.805, 7.317, 10.419], [3.765, 5.312, 1.344], [2.534, 1.578, 3.613], [1.051, 9.204, 6.555], [0.244, 9.087, 4.021], [8.892, 6.007, 2.514], [5.272, 5.864, 9.419], [5.283, 1.521, 4.743], [6.62, 4.133, 7.435], [9.674, 3.605, 3.205], [2.265, 10.635, 8.867], [9.603, 4.122, 5.753], [8.226, 6.362, 7.91], [1.372, 2.678, 8.787], [7.622, 5.905, 4.714], [4.063, 8.969, 7.738], [7.63, 0.369, 3.568], [10.448, 1.875, 5.007], [9.877, 7.147, 5.767], [1.696, 5.054, 10.171], [4.633, 0.636, 9.566], [3.028, 7.889, 2.473], [0.904, 7.212, 1.13], [5.553, 8.705, 9.989], [6.574, 5.283, 1.998], [5.422, 6.836, 3.61], [7.295, 3.257, 3.665], [1.353, 3.883, 2.074], [10.061, 0.619, 2.766], [10.562, 4.468, 8.173], [7.385, 1.703, 8.775], [3.363, 10.208, 0.864], [0.729, 6.341, 3.848], [4.605, 2.895, 2.517], [7.933, 1.95, 5.877], [5.36, 0.812, 1.648], [4.9, 9.242, 4.687], [7.691, 4.549, 10.205], [8.294, 8.426, 3.682], [1.205, 1.511, 1.346]], "Ta": [[7.392, 8.815, 10.497], [6.332, 1.649, 3.161], [7.234, 6.968, 2.91], [3.847, 9.469, 9.578], [1.032, 7.837, 5.315], [5.46, 8.967, 6.439], [9.23, 9.981, 4.131]]}}, "run_times": ["melt and quench on the learned potential PET-MAD-S 1.6 (with VASP's single points, to correct its pressure), 6 runs (97 to 99 atoms): 4,404 to 5,990 s each on 4 vCPUs (AMD EPYC).", "r²SCAN+rVV10 relaxation in VASP, 6 runs (97 to 99 atoms): 228 to 1,063 s each on 16 vCPUs (AMD EPYC).", "r²SCAN response to a field in VASP, 4 runs (97 to 99 atoms): 834 to 2,518 s each on 16 vCPUs (AMD EPYC, Intel Xeon).", "r²SCAN+rVV10 force constants in VASP, 4 runs (97 to 99 atoms): 520 to 984 s each on 16 vCPUs (AMD EPYC).", "r²SCAN+rVV10 elastic constants in VASP, 6 runs (97 to 99 atoms): 646 to 1,718 s each on 16 vCPUs (AMD EPYC, Intel Xeon).", "HSE06 levels in VASP, 4 runs (97 to 99 atoms): 175 to 218 s each on 16 vCPUs (AMD EPYC, Intel Xeon).", "r²SCAN optical spectrum in VASP, 4 runs (97 to 99 atoms): 442 to 819 s each on 16 vCPUs (AMD EPYC, Intel Xeon)."]}